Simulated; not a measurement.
{"series": "the passivants of one O vacancy (at O211, a vacancy of O) in a stack of amorphous Al₂O₃ on β-Ga₂O₃(-201), by the passivant", "what_changes": "the passivant", "about": "These values are gathered from the members' own records, and the series may have further members that aren't given here. A pair of members is compared in the methods that have both. The methods disagree on it if two put it in opposite orders, each by more than any stated margin, and it's otherwise too close to tell if one is within that margin. Signs are counted likewise. A percentage is null where the mean size is within the margin. Agreement between methods doesn't show that they're right.", "quantities": [{"quantity": "the binding energy against the free atoms or radicals, in eV, with the Fermi level at mid-gap in β-Ga₂O₃", "methods_and_checks": ["Plane-wave PAW DFT, with waves that fade out about a cutoff of 510 eV and end at 561, the one k-point (¼, ¼, ¼) and 0.01 eV of Gaussian smearing. The meta-GGA r²SCAN and the screened hybrid HSE06 each relaxed all the atoms, at a fixed lattice. The learned potential PET-MAD proposed the forms. Each defect is in its lowest held charge, and a group such as OH is whole unless a note says otherwise. A layer's band edges are calculated apart, in the same functional on a k-mesh, and lined up by the potential at its inner atoms. They are the bulk material's, and lack a thin layer's confinement, though a monolayer's are those of the lone sheet. A crystal's have r²SCAN's shift from spin–orbit coupling, which nothing else has, and a glass's lie in the tails of its bands. Against 10 measured activation energies of H₂'s reaction with dangling bonds and of the H's loss, with zero-point terms, HSE06 was 0.35 eV off on average (16% of their size). That missed our marks, but beat predicting no change between like cases. The others' mean misses were: HISS 0.36 eV (17%), r²SCAN 0.39 eV (18%). At the Si and Ge of a channel, its barriers counted from H₂ in the gas were on average 0.33 eV too low (21%), and its energies to free an H atom 0.48 eV too high (18%). Some of the measured barriers count from H₂ dissolved in the oxide, which could move that first error by 0.1 eV (6%) either way. Those are all in Si, SiGe, SiC or SiO₂, and no other material's, passivant's or step's energy was checked. r²SCAN's anharmonic X–H stretches were on average 2.6% from 12 measured ones, some of them on free surfaces. That failed our check, as it did no better between like cases than predicting no change. Against 10 measured levels of dangling bonds at Si and SiC under SiO₂, HSE06 was 0.58 eV off on average (28% of the gap). That failed our check, as it did no better between like cases than predicting no change. On Si its +1/0 levels were on average 0.31 eV too low (28%), and its 0/−1 levels 0.13 eV too high (12%). On SiC those of a C adatom over a second-layer C, which may not be the measured centre, were 2.01 eV too high (62%). Against 46 measured levels of main-group defects in bulk crystals, placed in the middle of such stacks' channels, HSE06 gave a value for 43, and was 0.13 eV off on average (7% of the gap). That missed our marks, but beat predicting no change between like cases. Against 24 measured levels of transition metals placed likewise, HSE06 was 0.18 eV off on average (13% of the gap). That passed our check. Against 9 measured levels in insulators, which are less surely assigned, HSE06 gave a value for 7, and was 0.54 eV off on average (8% of the insulator's calculated gap), mostly too low. That missed our marks, but beat predicting no change between like cases. Against 36 measured valence offsets at insulators, HSE06 was 0.73 eV off on average (36% of their size), mostly too low. That missed our marks, but beat predicting no change between like cases. HSE06's isotropic hyperfine couplings were a median of 22% from 9 measured ones. That missed our marks, but beat predicting no change between like cases. For amorphous Al₂O₃ on β-Ga₂O₃(-201), the HSE06 barrier for holes from β-Ga₂O₃ into amorphous Al₂O₃, as a mean over its interfaces, is 0.77 eV (14% of the latter layer's calculated gap) under the median of 3 laboratories' measurements, which span 0.8 eV. On amorphous Al₂O₃ on β-Ga₂O₃(-201): The Al₂O₃ has partly ordered, following the crystal, with its O in five planes, so it is no true glass, though its band edges are taken as the glass's."], "members": [{"member": "2 H", "note": "At mid-gap HSE06 has the charge +2 when bare, and +4 with the passivant. In HSE06's charge +4 the passivant has left the vacancy's neighbours, and bonds only to O248 and O261. That charge's energies and levels are those of the open vacancy with the passivant beside it. With the passivant: In charge +2 the atoms ended in different forms in HSE06 and r²SCAN, so part of their difference is one of structure.", "HSE06": 6.11, "HISS": 6.42, "r²SCAN": 5.49}, {"member": "F", "note": "At mid-gap HSE06 has the charge +2 when bare, and +1 with the passivant.", "HSE06": 4.22, "HISS": 4.19, "r²SCAN": 4.89}, {"member": "H", "note": "At mid-gap HSE06 has the charge +2 when bare, and +3 with the passivant. In HSE06's charge +3 the passivant has left the vacancy's neighbours, and bonds only to O230. The vacancy has itself moved or spread, so that charge's energies and levels include a rearrangement, which the bare defect's may lack. In HSE06's charge +2 the passivant has left the vacancy's neighbours, and bonds only to O261. That charge's energies and levels are those of the open vacancy with the passivant beside it. With the passivant: In HSE06 these atoms have left their sites in the clean stack, by up to 1.7 Å: in charge +3, Al175 and O230. The energies and levels of such a charge include that rearrangement.", "HSE06": 3.25, "HISS": 3.29}]}, {"quantity": "the energy that passivation takes up, in eV, with atoms exchanged with their elements and the Fermi level at mid-gap in β-Ga₂O₃"}, {"quantity": "the level +3/+2 with the passivant, in eV over the valence edge of β-Ga₂O₃", "methods_and_checks": ["Plane-wave PAW DFT, with waves that fade out about a cutoff of 510 eV and end at 561, the one k-point (¼, ¼, ¼) and 0.01 eV of Gaussian smearing. The meta-GGA r²SCAN and the screened hybrid HSE06 each relaxed all the atoms, at a fixed lattice. The learned potential PET-MAD proposed the forms. Each defect is in its lowest held charge, and a group such as OH is whole unless a note says otherwise. A layer's band edges are calculated apart, in the same functional on a k-mesh, and lined up by the potential at its inner atoms. They are the bulk material's, and lack a thin layer's confinement, though a monolayer's are those of the lone sheet. A crystal's have r²SCAN's shift from spin–orbit coupling, which nothing else has, and a glass's lie in the tails of its bands. Against 10 measured activation energies of H₂'s reaction with dangling bonds and of the H's loss, with zero-point terms, HSE06 was 0.35 eV off on average (16% of their size). That missed our marks, but beat predicting no change between like cases. The others' mean misses were: HISS 0.36 eV (17%), r²SCAN 0.39 eV (18%). At the Si and Ge of a channel, its barriers counted from H₂ in the gas were on average 0.33 eV too low (21%), and its energies to free an H atom 0.48 eV too high (18%). Some of the measured barriers count from H₂ dissolved in the oxide, which could move that first error by 0.1 eV (6%) either way. Those are all in Si, SiGe, SiC or SiO₂, and no other material's, passivant's or step's energy was checked. r²SCAN's anharmonic X–H stretches were on average 2.6% from 12 measured ones, some of them on free surfaces. That failed our check, as it did no better between like cases than predicting no change. Against 10 measured levels of dangling bonds at Si and SiC under SiO₂, HSE06 was 0.58 eV off on average (28% of the gap). That failed our check, as it did no better between like cases than predicting no change. On Si its +1/0 levels were on average 0.31 eV too low (28%), and its 0/−1 levels 0.13 eV too high (12%). On SiC those of a C adatom over a second-layer C, which may not be the measured centre, were 2.01 eV too high (62%). Against 46 measured levels of main-group defects in bulk crystals, placed in the middle of such stacks' channels, HSE06 gave a value for 43, and was 0.13 eV off on average (7% of the gap). That missed our marks, but beat predicting no change between like cases. Against 24 measured levels of transition metals placed likewise, HSE06 was 0.18 eV off on average (13% of the gap). That passed our check. Against 9 measured levels in insulators, which are less surely assigned, HSE06 gave a value for 7, and was 0.54 eV off on average (8% of the insulator's calculated gap), mostly too low. That missed our marks, but beat predicting no change between like cases. Against 36 measured valence offsets at insulators, HSE06 was 0.73 eV off on average (36% of their size), mostly too low. That missed our marks, but beat predicting no change between like cases. HSE06's isotropic hyperfine couplings were a median of 22% from 9 measured ones. That missed our marks, but beat predicting no change between like cases. For amorphous Al₂O₃ on β-Ga₂O₃(-201), the HSE06 barrier for holes from β-Ga₂O₃ into amorphous Al₂O₃, as a mean over its interfaces, is 0.77 eV (14% of the latter layer's calculated gap) under the median of 3 laboratories' measurements, which span 0.8 eV. On amorphous Al₂O₃ on β-Ga₂O₃(-201): The Al₂O₃ has partly ordered, following the crystal, with its O in five planes, so it is no true glass, though its band edges are taken as the glass's."], "members": [{"member": "2 H", "note": "In HSE06 these two charges are never the lowest together. In HSE06's charge +4 the passivant has left the vacancy's neighbours, and bonds only to O248 and O261. That charge's energies and levels are those of the open vacancy with the passivant beside it. With the passivant: In charge +2 the atoms ended in different forms in HSE06 and r²SCAN, so part of their difference is one of structure.", "HSE06": 1.07, "HISS": 1.84, "TASK": -0.42, "r²SCAN": 0.16}, {"member": "H", "note": "In HSE06 these two charges are never the lowest together. In HSE06's charge +3 the passivant has left the vacancy's neighbours, and bonds only to O230. The vacancy has itself moved or spread, so that charge's energies and levels include a rearrangement, which the bare defect's may lack. In HSE06's charge +2 the passivant has left the vacancy's neighbours, and bonds only to O261. That charge's energies and levels are those of the open vacancy with the passivant beside it. With the passivant: In HSE06 these atoms have left their sites in the clean stack, by up to 1.7 Å: in charge +3, Al175 and O230. The energies and levels of such a charge include that rearrangement.", "HSE06": 5.02, "HISS": 5.7, "TASK": 5.14}], "agreement": {"margin": 0.05, "HISS against HSE06": {"on_each_member's_sign": {"agree": 2, "disagree": 0}, "on_each_pair's_order": {"agree": 1, "disagree": 0}, "mean_difference": 0.725, "mean_absolute_difference_as_percent_of_the_mean_size": 23.8, "mean_absolute_difference_in_changes_between_members_as_percent_of_their_mean_size": 2.3}, "TASK against HSE06": {"on_each_member's_sign": {"agree": 1, "disagree": 1}, "on_each_pair's_order": {"agree": 1, "disagree": 0}, "mean_difference": -0.685, "mean_absolute_difference_as_percent_of_the_mean_size": 26.4, "mean_absolute_difference_in_changes_between_members_as_percent_of_their_mean_size": 40.8}}}]}